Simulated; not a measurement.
{"formula": "Cs2ZnGe3Te8", "space_group": "P2_12_12_1", "property": "relaxed structure and ground state", "method": {"name": "revPBE+D3", "program": "dft", "in_general": "The crystal is relaxed with density functional theory in a plane-wave PAW code, using revPBE+D3, with spin. That is revPBE, a GGA functional, with the D3(BJ) correction for dispersion forces. DFT starts from a learned potential's guess (PET-MAD or PET-OMat) where that lies near the starting structure, and from the starting structure too where the guess goes far. A few collinear magnetic orders are tried wherever a moment survives, and the relaxation keeps the starting symmetry unless such an order lowers it. All this is at 0 K, for perfectly ordered crystals, without zero-point energy, spin–orbit coupling or a Hubbard U.", "caveats": ["Spin–orbit coupling, which is left out, may narrow or close this gap. In our tests on 257 tellurides, pooled over methods from PBE and r²SCAN to hybrids and G₀W₀, it took 0.2 eV off the gap in the median, and up to 0.6."]}, "values": {"volume_Å3_per_atom": 34.58, "density_g_per_cm3": 5.38, "formation_energy_eV_per_atom": -0.339, "band_gap_eV": 0.38, "least_direct_gap_eV": 0.39, "magnetic_order": "none"}, "structure": {"cell": {"a": 8.094, "b": 12.826, "c": 18.657}, "sites": [["Cs", "4a", 0.2487, 0.1095, 0.4508], ["Cs", "4a", 0.2362, 0.8242, 0.3483], ["Zn", "4a", 0.0124, 0.0032, 0.1566], ["Ge", "4a", -0.0015, 0.5097, 0.8482], ["Ge", "4a", 0.2307, 0.5788, 0.5193], ["Ge", "4a", 0.2471, 0.5607, 0.1742], ["Te", "4a", 0.0114, 0.8721, 0.5456], ["Te", "4a", 0.0167, 0.8767, 0.7605], ["Te", "4a", 0.0253, 0.126, 0.2711], ["Te", "4a", 0.0403, 0.1313, 0.0451], ["Te", "4a", 0.2366, 0.3749, 0.5394], ["Te", "4a", 0.241, 0.3734, 0.3408], ["Te", "4a", 0.2469, 0.1392, 0.6521], ["Te", "4a", 0.2588, 0.3569, 0.1552]], "relaxed_in": "revPBE+D3", "starting_structure": "a measured one from the Crystallography Open Database", "before_relaxation": {"space_group": "P2_12_12_1", "cell": {"a": 8.134, "b": 13.114, "c": 18.826}, "sites": [["Cs", "4a", 0.2474, 0.1158, 0.4498], ["Cs", "4a", 0.2467, 0.8198, 0.3487], ["Zn", "4a", 0.0118, 0.0002, 0.1543], ["Ge", "4a", 0.004, 0.5141, 0.847], ["Ge", "4a", 0.2366, 0.57, 0.517], ["Ge", "4a", 0.2428, 0.5558, 0.1761], ["Te", "4a", 0.0087, 0.8841, 0.5472], ["Te", "4a", 0.0134, 0.8905, 0.7621], ["Te", "4a", 0.0201, 0.1203, 0.268], ["Te", "4a", 0.0296, 0.1245, 0.0426], ["Te", "4a", 0.2394, 0.3754, 0.5457], ["Te", "4a", 0.2402, 0.3736, 0.3427], ["Te", "4a", 0.2434, 0.1342, 0.6518], ["Te", "4a", 0.2457, 0.3614, 0.1473]]}}, "measured": ["Measured at an unlisted temperature: a = 8.134 Å, b = 13.114 Å and c = 18.826 Å (Morris et al., Chemistry of Materials, 2013; COD 4001808). The relaxed volume is 3.5% smaller. In the measured cell, the relaxed fractional coordinates put every atom within 0.20 Å of its measured place. One Cs atom's nearest Cs in the measured crystal lies at 4.32 Å, and in the relaxed one those two lie 4.13 Å apart. Either the calculation or the measurement may be at fault, since published coordinates are often much less sure than the cell."], "notes_on_the_results": {"notes": ["Relaxed Cs₂ZnGe₃Te₈: space group P2_12_12_1, 56 atoms in the primitive cell, 34.58 Å³ per atom, 5.38 g/cm³", "Neighbours: Cs1 has 9 Te at 3.78 to 4.15 Å and 1 Cs at 4.13 Å. Cs2 has 11 Te at 3.69 to 4.62 Å, 1 Cs at 4.13 Å, 1 Ge at 4.48 Å and 2 Zn at 4.58 and 4.62 Å [1 more Te at 5.27 Å]. Zn has 4 Te (1 at 2.64, 2 at 2.66 and 1 at 2.67 Å) [ZnTe₄ tetrahedron, angles 98 to 118°]. Ge1, Ge2 and Ge3 have 4 Te at 2.57 to 2.67 Å [GeTe₄ tetrahedron, angles 98 to 117°]. Te1 and Te5 have 2 Ge at 2.64 to 2.66 Å (80 to 99° apart) and 3 Cs at 3.78 to 4.15 Å. Te2 has 2 Ge at 2.63 and 2.65 Å (97° apart) and 3 Cs (1 at 3.99, 1 at 4.03 and 1 at 4.62 Å). Te3 has 1 Ge at 2.57 Å, 1 Zn at 2.66 Å (Ge–Te–Zn 95°) and 3 Cs (1 at 3.81, 1 at 3.99 and 1 at 4.47 Å). Te4 has 1 Ge at 2.59 Å, 1 Zn at 2.66 Å (Ge–Te–Zn 97°) and 3 Cs (1 at 3.88, 1 at 3.94 and 1 at 4.13 Å). Te6 has 1 Ge at 2.59 Å, 1 Zn at 2.64 Å (Ge–Te–Zn 105°) and 1 Cs at 3.96 Å. Te7 has 1 Ge at 2.59 Å, 1 Zn at 2.67 Å (Ge–Te–Zn 97°) and 2 Cs at 3.69 and 3.78 Å. Te8 has 2 Ge at 2.64 and 2.67 Å (80° apart) and 2 Cs at 4.03 and 4.11 Å. The shortest Ge–Ge distance is 3.40 Å and Zn–Ge 3.86 Å.", "Formation energy: −0.339 eV per atom, from bcc Cs (space group Im-3m), hcp Zn (space group P6_3/mmc), Ge (space group Fd-3m) and trigonal Te (space group P3_121).", "Magnetism: no moments survive from a start with parallel spins.", "Band gap (revPBE+D3): 0.38 eV, indirect, from Γ to a point near k = (0, 0.22, 0). At their nearest, the two edges' k-points lie 0.11 Å⁻¹ apart. The least direct gap is 0.39 eV, at Γ. Spin–orbit coupling, which is left out, may narrow or close this gap. In our tests on 257 tellurides, pooled over methods from PBE and r²SCAN to hybrids and G₀W₀, it took 0.2 eV off the gap in the median, and up to 0.6. Here k is in the reciprocal axes of the conventional cell."]}, "run_times": {"this_calculation": ["The learned potential PET-MAD, first guess at the structure, which DFT may not use (56 atoms): 23 s on 4 vCPUs (AMD EPYC).", "revPBE+D3 single point, 4 runs (56 atoms): from 54 s (8 k-points, spin-polarised, light settings) to 3.0 min (6 k-points, spin-polarised) on 16 vCPUs (Intel Xeon), summing to 7.9 min.", "revPBE+D3 single point (56 atoms, 8 k-points, light settings): 60 s on 4 vCPUs (Intel Xeon).", "revPBE+D3 relaxation (56 atoms, 12 k-points, 10 steps): 5.7 min on 16 vCPUs (Intel Xeon).", "revPBE+D3 single point with band energies, 2 runs (56 atoms, 12 k-points): 68 s (bands at 11 k-points) and 3.5 min (bands at 40 k-points) on 16 vCPUs (Intel Xeon).", "s-dftd3, D3 dispersion energies at several volumes (56 atoms): 1 s on 4 vCPUs (Intel Xeon).", "Together these used 4.9 vCPU-hours."]}}